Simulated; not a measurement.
{"formula": "La2Au3In5", "space_group": "Cmc2_1", "property": "electric field gradients and quadrupole couplings", "method": {"name": "r²SCAN", "program": "dft", "known_error": "These runs use's own PAW data, which differ from the ground state's."}, "notes": ["The gradients are for atoms at rest. Vzz is the tensor's principal value of largest size. A coupling is the size of eQVzz/h, for the isotope's tabulated quadrupole moment Q (Stone, IAEA, INDC(NDS)-0833, 2021). A site's number counts its element's sites in the structure's order.", "Spin–orbit coupling is left out, which can move the gradients at and beside Au and In. In our tests it moved some heavy elements' by next to nothing, and Bi's in Bi₂Se₃ by over half."], "caution": "Some of these results are doubtful; see the notes after them.", "structure": {"cell": {"a": 4.711, "b": 27.081, "c": 7.528}, "sites": [["La", "4a", 0, 0.0191, 0], ["La", "4a", 0, 0.3263, 0.0329], ["Au", "4a", 0, 0.1075, 0.7368], ["Au", "4a", 0, 0.2752, 0.5368], ["Au", "4a", 0, 0.4515, 0.7878], ["In", "4a", 0, 0.1013, 0.3494], ["In", "4a", 0, 0.2066, 0.8315], ["In", "4a", 0, 0.2083, 0.2408], ["In", "4a", 0, 0.3787, 0.507], ["In", "4a", 0, 0.448, 0.1746]], "relaxed_in": "r²SCAN", "starting_structure": "a calculated one from the Alexandria database"}, "values": {"sites": {"La1": {"Vzz_1e21_V_per_m2": 4.08, "asymmetry": 0.09, "isotope": "139La", "quadrupole_coupling_size_MHz": 20.3, "highest_NQR_line_MHz": 4.35}, "La2": {"Vzz_1e21_V_per_m2": 7.46, "asymmetry": 0.9, "isotope": "139La", "quadrupole_coupling_size_MHz": 37.2, "highest_NQR_line_MHz": 7.28}, "Au1": {"Vzz_1e21_V_per_m2": 12.5, "asymmetry": 0.57, "Vzz_axis": "along c (towards a neighbouring In)", "isotope": "197Au", "quadrupole_coupling_size_MHz": 166, "highest_NQR_line_MHz": 87.2}, "Au2": {"Vzz_1e21_V_per_m2": 3.44, "asymmetry": 0.22, "Vzz_axis": "at 76° to its shortest bond (to In)", "isotope": "197Au", "quadrupole_coupling_size_MHz": 45.5, "highest_NQR_line_MHz": 23.0}, "Au3": {"Vzz_1e21_V_per_m2": 6.17, "asymmetry": 0.85, "Vzz_axis": "at 89° to its shortest bond (to In)", "isotope": "197Au", "quadrupole_coupling_size_MHz": 81.7, "highest_NQR_line_MHz": 45.5}, "In1": {"Vzz_1e21_V_per_m2": 14.4, "asymmetry": 0.63, "isotope": "115In", "quadrupole_coupling_size_MHz": 270, "highest_NQR_line_MHz": 43.4}, "In2": {"Vzz_1e21_V_per_m2": -7.89, "asymmetry": 0.46, "isotope": "115In", "quadrupole_coupling_size_MHz": 147, "highest_NQR_line_MHz": 24.1}, "In3": {"Vzz_1e21_V_per_m2": 6.12, "asymmetry": 0.94, "isotope": "115In", "quadrupole_coupling_size_MHz": 114, "highest_NQR_line_MHz": 17.6}, "In4": {"Vzz_1e21_V_per_m2": -11.0, "asymmetry": 0.41, "isotope": "115In", "quadrupole_coupling_size_MHz": 206, "highest_NQR_line_MHz": 33.9}, "In5": {"Vzz_1e21_V_per_m2": 6.55, "asymmetry": 0.35, "isotope": "115In", "quadrupole_coupling_size_MHz": 122, "highest_NQR_line_MHz": 20.2}}}, "ground_state": {"method": "r²SCAN", "program": "dft", "energy_above_hull_meV_per_atom": 0, "magnetic_order": "none"}, "notes_on_the_results": {"notes": ["At Au2, a coarser mesh of k-points changes the gradient by 11%.", "By Löwdin's projections in the DFT code, Au1's d orbitals hold 9.57 electrons, and dxy + dx²−y² − (dxz + dyz)/2 − dz² is −0.01, with z along the axis of Vzz; Au2's d orbitals hold 9.59 electrons, and dxy + dx²−y² − (dxz + dyz)/2 − dz² is −0.02, with z along the axis of Vzz; Au3's d orbitals hold 9.56 electrons, and dxy + dx²−y² − (dxz + dyz)/2 − dz² is 0.00, with z along the axis of Vzz. These counts move charge from anions to cations, so they compare only between sites with like neighbours, and to about 0.03 electron. A positive imbalance makes Vzz more positive, but uneven p orbitals, which aren't counted, often outweigh it.", "The gradient at Au1, Au2 and Au3 is less sure than the known error says. Those of linear gold(I) were 11 to 38% too small, and those of square-planar gold(III) up to 1.9 mm/s off, most of all where the measured one is near zero.", "At La1, La2, In1, In2, In3, In4 and In5, a coarser mesh of k-points may change the gradient by up to a quarter, or by 0.04 × 10²¹ V/m² where it is small.", "Where the asymmetry is near 1, Vzz's sign and axis say little."]}, "run_times": {"this_property": ["r²SCAN single point with electric field gradients (20 atoms, 450 k-points): 3.4 min on 16 vCPUs (Intel Xeon).", "r²SCAN single point with electric field gradients on a coarser k-mesh as a check (20 atoms, 288 k-points): 4.5 min on 4 vCPUs (Intel Xeon).", "r²SCAN single point (20 atoms, 288 k-points): 61 s on 16 vCPUs (AMD EPYC).", "Together these used 88 vCPU-minutes."]}}